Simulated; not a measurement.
{"property": "core-level binding energies and their shifts (XPS)", "surface": "bare TiN(100)", "species": "SiMe3(OMe) (methoxytrimethylsilane), adsorbed whole. Its O is bonded to 1 Ti of the surface.", "structure_from": "r²SCAN+rVV10 in our DFT code relaxed it, after a search with a learned potential. It's the lowest structure found in which the adsorbate stays whole, and its reactions, which may lead lower, weren't searched for. In that functional it lies at -1.03 eV from the clean slab and the free adsorbate.", "series": ["Core levels after adsorption of trimethylsilyl compounds, Me3SiX, on bare TiN(100), changing the group X", "Core levels after adsorption of SiMe3(OMe) on the bare (100) faces of cubic nitrides and carbides, changing the compound", "Core levels after adsorption of SiMe3(OMe) on the metals, nitrides and oxides that meet in selective deposition, changing the surface"], "slab": "The slab was cut from the bulk crystal, with 4 atomic layers. The lowest 2 are held at the bulk's places. Here its cell has 52 Ti, 52 N, Si, 4 C, 12 H and O in all, on 1.16 nm², which makes 0.86 of the added species per nm².", "definition": "A binding energy is the energy that takes one electron out of that atom's core shell, with the other electrons relaxed and the nuclei held, as in the main line of an X-ray photoelectron spectrum (XPS). It counts from the Fermi level. For a shift from a gas, the clean face's work function is added. A shift is this line less the other, so that a positive one is a higher binding energy. Its initial-state part is the change in the depth of the shell's Kohn–Sham level without a hole, and its final-state part is the rest, which is negative where the hole is better screened. Satellites, multiplets and vibrations are left out.", "method": "Plane-wave PAW DFT in VASP 6.6.1, in r²SCAN, RPBE and PBEsol, all on that one structure, with a cutoff of 450 eV, real-space projectors, Gaussian smearing of 0.15 eV, a Γ-centred 3×3 mesh, and the Coulomb kernel cut off across the vacuum. The PAW files are Ti_sv, N_GW, Si_GW, C, H and O. Each energy is the difference of two self-consistent total energies, with and without the hole (ΔSCF). The hole is spherical and has no spin, and the rest of the core is frozen. The runs have no spin. The electron goes to the Fermi level. Our own classical correction, for a charge and its mirror image with the calculated dipole, takes out the repulsion of the hole's periodic images. Charges are Bader's, from critic2, and count the hole's own. They're only a rough guide to a shift, since a hole makes its atom's basin swell, and the border between two atoms of one element moves easily. So a species' gain of Bader electrons overstates what the hole draws from the slab, most of all where its atom is bonded to the surface. A bond here is a distance within about 0.4 Å of the sum of two covalent radii.", "scale": "The calculation gives only differences, so each functional is made to match one measured line of each element, which no shift depends on: Si 2p3/2 at 107.1 eV in SiH4 gas (our estimate from the 107.3 eV that Ozaki et al., 2016 give for Si 2p, which we take for the doublet's centre); O 1s at 539.9 eV in H2O gas (as given by Ozaki et al., 2016); C 1s at 290.84 eV in CH4 gas (as given by Wang and Chong, 2025); Ti 2p3/2 at 453.8 eV from the Fermi level in titanium (as given by the X-Ray Data Booklet); N 1s at 405.52 eV in NH3 gas (as given by Jana and Herbert, 2023).", "known_errors": "Our lab check was on faces of metals, clean and with atoms or small molecules. r²SCAN missed 19 measured shifts of the substrate's own top atoms by 0.07 eV on average, or 20% of their mean size (RPBE by 0.06 eV and PBEsol by 0.06 eV), and by 0.1 at most, and had the right sign in 15 of the 15 of 0.2 eV or more. It missed 34 binding energies by 0.20 eV on average, or 0.05% (RPBE by 0.26 eV and PBEsol by 0.27 eV), and by 0.7 at most. In a change of those from one species or surface to another it missed by 0.29 eV, or 23% of the changes' mean size. That met our own marks. It had no case like this one, with such a species on this sort of substrate, so these values' errors may be larger. The scale of Ti is set in a metallic crystal, and carries over to other materials less well. On such scales r²SCAN's binding energies of gases were off from measurements by -0.1 to +0.1 eV for Sn, -1.2 to -0.3 eV for Ti, -1.1 to -0.3 eV for Cr, +0.3 to +0.4 eV for Fe and +0.2 to +0.9 eV for Co (at most 0.3%), and no other element was tested. A distance between such a line and another element's has that error too, and shifts between like compounds should be surer. On the molecules by which we chose the PAW files, r²SCAN's shifts differed on average from those of all-electron PySCF, whose whole core relaxes, by 0.18 eV for Si (7%; 6 molecules; 0.11 eV in the final-state part alone), 0.03 eV for O (2%; 8 molecules; 0.05 eV in the final-state part alone), 0.05 eV for C (1%; 10 molecules; 0.03 eV in the final-state part alone), 0.09 eV for Ti (3%; 3 molecules; 0.10 eV in the final-state part alone) and 0.04 eV for N (1%; 8 molecules; 0.02 eV in the final-state part alone). In tests on Al, Cu or Ru, a line moved by 0.02 eV on average and 0.07 at most with the holes twice as far apart, at the same coverage (6 holes, in PBEsol); by 0.01 eV on average and 0.02 at most with a finer k-mesh (6 holes, in PBEsol); by 0.04 eV on average and 0.14 at most with a cutoff of 600 eV and exact projectors (6 holes, in r²SCAN). At the top of a tall species the holes' distance moved one by 0.11 eV. No thicker slab of a metal was tested. No shift of a surface species from a free molecule was checked against measurements, and such a one also has the error of the face's vacuum level. The lines are for this coverage, and include the field of the species in the other cells. In three PBEsol tests outside metals, a quarter of the coverage moved a line by 0.14 to 0.37 eV, or 14 to 27% of the species' change to the vacuum level. A line also depends on its structure: bonds 0.02 Å shorter moved one molecule's Hf 4f by 0.22 eV.", "substrate": {"about": "Its own lines are of a hole in a supercell of 128 atoms of the bulk crystal, at the slab's calculated lattice. The scales' crystals have lattices of their own, so even a pure metal's line can differ a little from the one that sets its scale.", "binding_energy_eV": {"Ti 2p3/2": {"r²SCAN": 454.73, "RPBE": 454.75, "PBEsol": 454.76}, "N 1s": {"r²SCAN": 397.22, "RPBE": 397.22, "PBEsol": 397.43}}, "clean_face's_work_function_eV": {"r²SCAN": 2.71, "RPBE": 2.63, "PBEsol": 2.91}, "work_function_with_the_species_in_r²SCAN_eV": 2.05}, "lines": [{"line": "Si 2p3/2", "atom": "Si1", "which_is": "Si in SiMe3(OMe), bonded to O and 3 C", "atoms_like_it_with_itself": 1, "bond_lengths_ang": {"O": [1.69], "C": [1.86, 1.86, 1.87]}, "height_over_the_clean_face's_outermost_heavy_atom_ang": 3.3, "doubt": "With a hole in every cell the work function is under 2 eV, so the species probably draws too many electrons. In one such test, putting the holes twice as far apart cut those by 30%, and the line by 0.11 eV.", "binding_energy_eV": {"r²SCAN": 102.92, "RPBE": 102.7, "PBEsol": 102.63}, "shifts": [{"from": "free SiMe3(OMe)'s Si bonded to O and 3 C", "eV": {"r²SCAN": -0.69, "RPBE": -0.9, "PBEsol": -0.77}, "initial-state_part_in_r²SCAN_eV": 1.01, "final-state_part_in_r²SCAN_eV": -1.7}], "in_r²SCAN": {"bader_charge_without_and_with_the_hole_e": [2.89, 2.16], "species'_gain_of_bader_electrons_with_the_hole": 0.58, "correction_for_the_hole's_images_already_included_eV": -0.04}}, {"line": "O 1s", "atom": "O2", "which_is": "O in SiMe3(OMe), bonded to C and Si, and to Ti of the surface", "atoms_like_it_with_itself": 1, "bond_lengths_ang": {"C": [1.44], "Si": [1.69], "surface Ti": [2.38]}, "height_over_the_clean_face's_outermost_heavy_atom_ang": 2.3, "doubt": "With a hole in every cell the work function is under 2 eV, so the species probably draws too many electrons. In one such test, putting the holes twice as far apart cut those by 30%, and the line by 0.11 eV.", "binding_energy_eV": {"r²SCAN": 534.13, "RPBE": 533.91, "PBEsol": 533.98}, "shifts": [{"from": "free SiMe3(OMe)'s O bonded to C and Si", "eV": {"r²SCAN": -0.74, "RPBE": -0.95, "PBEsol": -0.79}, "initial-state_part_in_r²SCAN_eV": 1.39, "final-state_part_in_r²SCAN_eV": -2.13}], "in_r²SCAN": {"bader_charge_without_and_with_the_hole_e": [-1.39, -0.83], "species'_gain_of_bader_electrons_with_the_hole": 0.5, "correction_for_the_hole's_images_already_included_eV": -0.02}}, {"line": "C 1s", "atom": "C3", "which_is": "C in SiMe3(OMe), bonded to 3 H and Si", "atoms_like_it_with_itself": 3, "bond_lengths_ang": {"H": [1.09, 1.1, 1.1], "Si": [1.86]}, "height_over_the_clean_face's_outermost_heavy_atom_ang": 2.8, "doubt": "With a hole in every cell the work function is under 2 eV, so the species probably draws too many electrons. In one such test, putting the holes twice as far apart cut those by 30%, and the line by 0.11 eV.", "binding_energy_eV": {"r²SCAN": 285.75, "RPBE": 285.63, "PBEsol": 285.59}, "shifts": [{"from": "free SiMe3(OMe)'s C bonded to 3 H and Si", "eV": {"r²SCAN": -1.35, "RPBE": -1.52, "PBEsol": -1.37}, "initial-state_part_in_r²SCAN_eV": 0.78, "final-state_part_in_r²SCAN_eV": -2.13}], "in_r²SCAN": {"bader_charge_without_and_with_the_hole_e": [-0.71, -1.5], "species'_gain_of_bader_electrons_with_the_hole": 0.53, "range_of_the_like_atoms'_initial-state_shifts_from_this_one_eV": [-0.05, 0.02], "correction_for_the_hole's_images_already_included_eV": -0.01}}, {"line": "C 1s", "atom": "C4", "which_is": "C in SiMe3(OMe), bonded to 3 H and O", "atoms_like_it_with_itself": 1, "bond_lengths_ang": {"H": [1.09, 1.09, 1.09], "O": [1.44]}, "height_over_the_clean_face's_outermost_heavy_atom_ang": 2.8, "doubt": "With a hole in every cell the work function is under 2 eV, so the species probably draws too many electrons. In one such test, putting the holes twice as far apart cut those by 30%, and the line by 0.11 eV.", "binding_energy_eV": {"r²SCAN": 287.79, "RPBE": 287.59, "PBEsol": 287.53}, "shifts": [{"from": "free SiMe3(OMe)'s C bonded to 3 H and O", "eV": {"r²SCAN": -1.64, "RPBE": -1.8, "PBEsol": -1.64}, "initial-state_part_in_r²SCAN_eV": 0.71, "final-state_part_in_r²SCAN_eV": -2.35}], "in_r²SCAN": {"bader_charge_without_and_with_the_hole_e": [0.42, -0.71], "species'_gain_of_bader_electrons_with_the_hole": 0.62, "correction_for_the_hole's_images_already_included_eV": -0.01}}, {"line": "Ti 2p3/2", "atom": "Ti5", "which_is": "surface Ti bonded to 5 N, and to O of the species", "atoms_like_it_with_itself": 1, "bond_lengths_ang": {"N": [2.06, 2.12, 2.12, 2.12, 2.13], "species O": [2.38]}, "height_over_the_clean_face's_outermost_heavy_atom_ang": -0.1, "binding_energy_eV": {"r²SCAN": 454.91, "RPBE": 454.9, "PBEsol": 454.91}, "shifts": [{"from": "the substrate's own line", "eV": {"r²SCAN": 0.18, "RPBE": 0.15, "PBEsol": 0.16}, "initial-state_part_in_r²SCAN_eV": 0.3, "final-state_part_in_r²SCAN_eV": -0.12}], "in_r²SCAN": {"bader_charge_without_and_with_the_hole_e": [1.86, 1.49], "correction_for_the_hole's_images_already_included_eV": 0.0}}], "agreement_of_the_functionals": {"shifts_whose_sign_they_agree_on": 5, "shifts_whose_sign_they_disagree_on": 0, "their_mean_span": "0.16 eV, or 17% of the shifts' mean size"}, "clean_face's_top_atoms'_binding_energies_in_r²SCAN_eV": ["Ti bonded to 5 N, 0.2 Å deep: 454.80", "Ti bonded to 6 N, 2.2 Å deep: 454.55"], "structure": {"about": "In Å, with z along the outward normal. The atoms with lines are numbered, and the rest of the species and the slab's nearest atoms follow.", "cell_ang": [[10.77, 0.0, 0.0], [0.0, 10.77, 0.0], [0.0, 0.0, 23.0]], "atoms": ["Si1 0.00 0.00 0.00", "O2 0.57 -1.22 -1.02", "C3 -1.73 0.43 -0.55", "C4 1.68 -2.00 -0.53", "Ti5 0.44 -1.18 -3.39", "C -0.09 -0.68 1.74", "H -0.64 0.03 2.36", "H 0.88 -0.82 2.21", "H -0.63 -1.63 1.78", "C 1.18 1.44 -0.02", "H 1.13 2.01 -0.95", "H 0.96 2.13 0.80", "H 2.22 1.10 0.12", "H -2.38 0.62 0.31", "H -2.16 -0.43 -1.09", "H -1.77 1.33 -1.17", "H 2.62 -1.48 -0.71", "H 1.67 -2.95 -1.07", "H 1.57 -2.21 0.53", "N 0.44 -1.18 -5.45", "N 2.52 -0.76 -3.34", "N 0.02 0.90 -3.32", "N 0.85 -3.26 -3.34", "N -1.64 -1.60 -3.33", "Ti -2.05 0.48 -3.46", "N -2.46 2.56 -3.32", "Ti 2.93 -2.84 -3.48", "Ti 2.10 1.31 -3.48", "N 1.68 -7.39 -3.32", "Ti 0.02 0.88 -5.47", "Ti -1.62 -1.59 -5.47", "Ti 0.85 -3.24 -5.48", "Ti 2.49 -0.77 -5.48", "Ti -1.22 -3.67 -3.47", "N 6.65 0.06 -3.32", "Ti -0.39 2.97 -3.49", "Ti -3.71 -2.01 -3.48", "Ti 1.26 -5.33 -3.48", "N 3.34 -4.91 -3.32", "Ti 4.58 -0.35 -3.48"]}, "run_times": ["the ground state of a slab in VASP, in PBEsol and then RPBE and then r²SCAN (122 atoms): 3,641 s on 16 vCPUs (AMD EPYC).", "a core hole of a slab in VASP, in PBEsol and then RPBE and then r²SCAN, 5 runs (122 atoms): 3,054 to 4,317 s each on 16 vCPUs (AMD EPYC, Intel Xeon)."]}